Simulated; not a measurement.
{"title": "A matched pair for the selective deposition of Mo: MoO₂Cl₂, with SiMe₃(NMe₂) as the inhibitor, on Cl-terminated Si and on HfO₂", "precursor": "MoO₂Cl₂ [dichlorodioxomolybdenum]", "inhibitor": "SiMe₃(NMe₂) [(dimethylamino)trimethylsilane]", "co-reactant": "H₂ [hydrogen]", "series": ["Selective deposition: MoO₂Cl₂ [dichlorodioxomolybdenum], after SiMe₃(NMe₂) [(dimethylamino)trimethylsilane], on two surfaces. The first is each member in turn, and the second is amorphous HfO₂ with 6.7 OH per nm²"], "method": "Plane-wave PAW DFT, on periodic slabs. Learned potentials quenched any glass and proposed the poses and paths, and r²SCAN+rVV10 refined the lowest, so it gives the structures, bond lengths and charges. The other functionals' energies are single points on those structures, with hybrids only where the slab has a gap. A lower pose or path may exist, and only a few sorts of first reaction were searched. On a layer those were up to three sorts at what is left of the surface, and one attack on the inhibitor.", "known_errors": "Such calculations failed our test of whether they predict a measured selectivity. A kinetic rule, which we fixed beforehand, turned their energies into a call of growth on one surface, on the other, or with no selectivity. It was right for 22 of 50 published cases (44%), where always saying “no selectivity” is right for 25. Of the 25 selective cases it got 6 and had 3 backwards, and it called 9 of the other 25 selective. Where all the functionals agreed it was right for 19 of 38. On 24 further cases it got 11, as does that same guess. This tests the slabs, the energies and that rule together, and says nothing of any one energy's accuracy. The simpler comparisons of rates that are given here weren't tested themselves, and neither they nor the methods' agreement should be read as a forecast of whether or where a film grows. Each surface is one small, ideal patch, which is taken to stay as it is. A rate is that of the most reactive site that was found, however scarce, so a face with few such sites can seem as reactive as one with many. Steps, grain boundaries, dirt, later reactions, the precursor's decomposition in the gas and the growth of nuclei are left out, so a ratio of first steps' rates isn't a film's selectivity. This method's transition states missed our check against measurements: r²SCAN+rVV10 put 18 of 19, mostly of small molecules on silicon and metals, lower against the gas than experiments do, and was off by 0.38 eV on average (76% of their mean size, or 3.7 decades in a rate at 250 °C), and rev-vdW-DF2 by 0.30 eV (59%). A second check judged r²SCAN+rVV10's mean errors by pass marks that we fixed beforehand. Its measurements are mostly of small molecules, and its desorptions mostly of weakly bound ones, near 200 K. The 55 free-energy barriers to desorption from metals were 22% off, mostly too high, which passes, but is no better than guessing one value for all (rev-vdW-DF2 was 30% off, mostly too low, and misses). Without Au and Ag r²SCAN+rVV10's error is 32%, which would miss. The 31 on bare oxides and graphite were 18% off, which passes (rev-vdW-DF2 was 29% off, and misses). The 20 prefactors of desorption were 1.5 decades off, mostly too high, which only just passes, but is no better than guessing one value for all. The 16 free-energy barriers to a first reaction on metals were 26% off, mostly too low, which misses (rev-vdW-DF2 was 26% off, mostly too low, and misses). The 14 free-energy barriers to a layer's decomposition on metals were 51% off, mostly too high, which misses, and is no better than guessing one value for all (rev-vdW-DF2 was 50% off, and misses). The worst was four times too high, in a perfect layer that left its fragments no free site, and 3 more layers gave no value. The 10 chances that a precursor reacts at a collision were 4.2 decades off, too high in 8, which misses, and is no better than guessing one value for all (rev-vdW-DF2 was 4.0 decades off, too high in 8, and misses). About half of those references are our estimates from the dose that saturates a face, whereas the calculation is for its best site. The 12 chances that H₂ or CH₄ reacts at a collision with a metal were 1.6 decades off, too high in 12, which passes (rev-vdW-DF2 was 1.0 decades off, too high in 10, and passes). The 43 full layers' densities were 27% off, which misses. On metals the outcome was right for 42 of 43 molecules that react on heating, and 18 of 27 that leave whole, which misses. Another 5 of its slowest cases hadn't ended. No rate was checked for a precursor of Mo, Ru or Hf, on a native oxide, or for any precursor on a layer.", "definitions": "Energies are electronic ones, in eV, with no zero-point term. A binding energy, a top and a reaction energy count from the surface and the molecule apart, and are negative where they lie lower. A reaction's top is its highest saddle, or what stands in for one, and its products may lie higher still. Its barrier is that top above the whole molecule's bound state, as it's given. No barrier was searched between that state and the gas or a path's start, so the desorption barrier is taken as the binding's size. A reaction's values are those of the site where its path was followed, and its product may lie lower at another. A table of the fastest reaction's rates takes each method's own fastest at each temperature. But on a layer each reaction's way in from the gas was followed too, and gives the top where it's the harder step. A layer's loss counts from the intact layer, with any co-reactant apart. It's that of one of the better-held molecules, so a weaker one may go sooner, and the last ones later. A method that has no value for it is given r²SCAN+rVV10's in the fates. Those and the uptakes are a freshly dosed layer's, before any co-reactant. A star marks what is bound to the surface, and ·H a molecule or ligand that has taken up a hydrogen.", "rates": {"about": "Rates are by transition-state theory, from each named method's energies on r²SCAN+rVV10's structures, with a value for each temperature. The spread is the range of the methods' logarithms. rev-vdW-DF2 and optB88-vdW are close kin, so their agreement shows little. Gases are ideal, with their translation, rigid rotation, symmetry number and spin. Calculated vibrations are r²SCAN+rVV10's harmonic ones, of the whole molecule and of the surface's light atoms that it engages. A small imaginary one counts as real, and any under 50 cm⁻¹ is raised to that. Vibrations from the clean face are r²SCAN+rVV10's harmonic ones for the same sort of state without the inhibitor, so they leave out any entropy that crowding takes. Estimated vibrations come from a rule of ours, which turns a gas's rigid motions into soft vibrations and is fitted to calculated ones, so their prefactors are only typical ones. On 919 calculated states, most of them outside that fit, it misses the free energy's thermal part by 12% on average (about 13-fold in a rate at 280 °C), and by far more with bulky ligands, so it's shifted to match a like calculated state where there is one. Every site is taken to cover 0.2 nm², to match the calculated one, to ignore its neighbours and to trap each molecule that strikes it while it's empty. Desorption follows from that by detailed balance. “At once” marks a constant over kT/h, about 10¹³ s⁻¹, where this theory fails and no spread is given. A reaction's rate is how fast an unreacted site is converted for good, if that were its only reaction. A product can fall back until its by-product leaves, or until a further step uses it up, which is assumed to take a second. Only the time that a site spends unreacted is counted, so a rate can exceed that step's. A layer's group that leaves as a molecule counts as lost only once it's in the gas. The rate includes the wait for a molecule, so it can't exceed the collisions, and methods that all reach that limit may still differ on the barrier. Tunnelling, other conformers and a weakly bound molecule's free gliding are left out, so the spread isn't the whole error. These are single steps on an ideal face, and not rates of growth.", "celsius": [250, 400, 550], "pressures_Pa": {"precursor": 10, "inhibitor": 100, "co-reactant": 100}}, "surfaces": {"Cl-terminated Si": {"is": "Si(100)-(2×1), with one Cl on each dimer atom", "slab's_band_edges_from_the_vacuum_eV": {"r²SCAN+rVV10": {"highest_filled": -6.22, "lowest_empty": -4.71}, "HSE06-D3(BJ)": {"highest_filled": -6.55, "lowest_empty": -4.6}}}, "HfO₂": {"is": "amorphous HfO₂ with 6.7 OH per nm²", "note": "This is one patch of 1.2 nm² of one glass, whose sites differ from each other and from other patches'.", "slab's_band_edges_from_the_vacuum_eV": {"r²SCAN+rVV10": {"highest_filled": -5.69, "lowest_empty": -1.4}, "HSE06-D3(BJ)": {"highest_filled": -6.39, "lowest_empty": -1.07}}}}, "precursor_on_the_clean_surfaces": {"Cl-terminated Si": {"cell": "1.18 nm², 80 atoms before the gas, 2×2 k-points and 540 eV", "whole_molecule": {"held_by": "no bond or hydrogen bond, going by distances", "shortest_distances_Å": {"its Mo to the face's Cl": 3.65}, "binding_energy_eV": {"r²SCAN+rVV10": -0.31, "rev-vdW-DF2": -0.26, "optB88-vdW": -0.39, "HSE06-D3(BJ)": -0.41, "ωB97M-V": -0.34, "spread": "0.15 eV (48%)"}, "vibrations": "calculated", "desorption": {"log10_rate_constant_per_second": {"r²SCAN+rVV10": ["at once", "at once", "at once"], "rev-vdW-DF2": ["at once", "at once", "at once"], "optB88-vdW": ["at once", "at once", "at once"], "HSE06-D3(BJ)": ["at once", "at once", "at once"], "ωB97M-V": ["at once", "at once", "at once"]}}}, "fastest_reaction_by_r²SCAN+rVV10_at_400_C": {"equation": "MoO₂Cl₂ → MoO₂Cl₂(Cl)*, with what it took from the face in brackets", "doubts": ["Some of these results are doubtful; see the notes after them."], "sort": "a reaction in which the face's Si–Cl bond parts", "lengths_at_its_top_Å": {"Si–Cl, parting": 2.26, "O–Si, forming": 1.85}, "barrier_eV": {"r²SCAN+rVV10": 0.44, "rev-vdW-DF2": 0.48, "optB88-vdW": 0.46, "HSE06-D3(BJ)": 0.53, "spread": "0.09 eV (20%)"}, "reaction_energy_eV": {"r²SCAN+rVV10": -0.51, "rev-vdW-DF2": -0.38, "optB88-vdW": -0.54, "HSE06-D3(BJ)": -0.55, "spread": "0.17 eV (33%)"}, "vibrations": "calculated", "log10_prefactor_per_second_at_400_C": 10.9, "notes_on_the_results": {"doubts": ["By r²SCAN+rVV10 at 400 °C its product mostly falls back, so its rate rests on the assumed further step, and would be higher if that is quicker."]}}, "log10_rate_of_the_fastest_reaction_per_site_per_second": {"r²SCAN+rVV10": [-9.9, -10.8, -11.3], "rev-vdW-DF2": [-11.1, -11.7, -12.1], "optB88-vdW": [-9.6, -10.6, -11.1], "HSE06-D3(BJ)": [-9.5, -10.5, -11.1], "spread": [1.6, 1.2, 1.0]}, "other_reactions": [{"equation": "Cl* + MoO₂Cl₂ → MoO₂Cl₃*, bound by one of its O in the place of that Cl", "r²SCAN+rVV10": {"reaction_energy_eV": -0.4}, "notes_on_the_results": {"doubts": ["At 400 °C its product mostly falls back."]}}, {"equation": "MoO₂Cl₂ → MoOCl* + O* + Cl*, in which further bonds part too, opening one of the face's Si–Si bonds, with one of its O inserted into a bond of the face", "doubts": ["Some of these results are doubtful; see the notes after them."], "r²SCAN+rVV10": {"reaction_energy_eV": 0.9}, "notes_on_the_results": {"doubts": ["At 400 °C its product mostly falls back.", "Its saddle is very loose, or another motion's.", "Bonds other than its own changed too, and the energies include that.", "A path with a saddle 0.81 eV lower was passed over, for its poorer product or its other stages."]}}]}, "HfO₂": {"cell": "1.19 nm², 105 atoms before the gas, 1×1 k-points and 540 eV", "doubts": ["Some of these results are doubtful; see the notes after them."], "whole_molecule": {"held_by": "2 bonds between its Mo and the face's O, 1 bond between its O and the face's Hf, 1 hydrogen bond between its Cl and the face's H and 1 hydrogen bond between its O and the face's H", "shortest_distances_Å": {"its Mo to the face's O": 2.07, "its O to the face's Hf": 2.21, "its Cl to the face's H": 2.14}, "its_most_stretched_bond": "Mo–Cl, by 9%", "bader_charge_of_the_bound_molecule_e": -0.22, "binding_energy_eV": {"r²SCAN+rVV10": -1.92, "rev-vdW-DF2": -1.5, "optB88-vdW": -1.7, "HSE06-D3(BJ)": -1.88, "ωB97M-V": -1.86, "spread": "0.42 eV (22%)"}, "vibrations": "calculated", "desorption": {"log10_prefactor_per_second_at_400_C": 18.1, "log10_rate_constant_per_second": {"r²SCAN+rVV10": [0.8, 4.7, 7.1], "rev-vdW-DF2": [4.8, 7.8, 9.7], "optB88-vdW": [3.0, 6.4, 8.5], "HSE06-D3(BJ)": [1.3, 5.0, 7.4], "ωB97M-V": [1.4, 5.1, 7.5], "spread": [4.0, 3.1, 2.6]}}}, "fastest_reaction_by_r²SCAN+rVV10_at_400_C": {"equation": "O–H* + MoO₂Cl₂ → O–MoO₂Cl* + HCl", "doubts": ["Some of these results are doubtful; see the notes after them."], "sort": "exchange of its Cl with the face's O–H", "lengths_at_its_top_Å": {"O–H, parting": 1.37, "H–Cl, forming": 1.44, "Mo–O, forming": 1.89}, "barrier_eV": {"r²SCAN+rVV10": 0.59, "rev-vdW-DF2": 0.48, "optB88-vdW": 0.54, "HSE06-D3(BJ)": 0.46, "ωB97M-V": 0.71, "spread": "0.25 eV (42%)"}, "reaction_energy_with_the_by_product_in_the_gas_eV": {"r²SCAN+rVV10": -1.02, "rev-vdW-DF2": -0.77, "optB88-vdW": -0.89, "HSE06-D3(BJ)": -1.1, "ωB97M-V": -1.01, "spread": "0.33 eV (32%)"}, "the_same_with_the_product_settled_to_a_lower_form_which_the_rates_do_not_use_eV": {"r²SCAN+rVV10": -1.22, "rev-vdW-DF2": -0.93, "optB88-vdW": -1.05, "HSE06-D3(BJ)": -1.31, "ωB97M-V": -1.21, "spread": "0.38 eV (31%)"}, "desorption_barrier_of_the_by_product_eV": {"r²SCAN+rVV10": 0.36, "rev-vdW-DF2": 0.33, "optB88-vdW": 0.36, "HSE06-D3(BJ)": 0.38, "ωB97M-V": 0.28, "spread": "0.10 eV (28%)"}, "vibrations": "calculated", "log10_prefactor_per_second_at_400_C": 12.4, "notes_on_the_results": {"doubts": ["An approximate top stands in for its transition state, so its rate is rough.", "Its top is a saddle that a separate search of ours found, and wasn't converged again here."]}}, "log10_rate_of_the_fastest_reaction_per_site_per_second": {"r²SCAN+rVV10": [4.2, 4.2, 4.1], "rev-vdW-DF2": [4.2, 4.2, 4.0], "optB88-vdW": [4.2, 4.2, 4.1], "HSE06-D3(BJ)": [4.2, 4.2, 4.1], "ωB97M-V": [4.2, 4.2, 4.1], "spread": [0.0, 0.0, 0.1]}, "other_reactions": [{"equation": "MoO₂Cl₂ → MoO₂Cl* + Cl*", "doubts": ["Some of these results are doubtful; see the notes after them."], "r²SCAN+rVV10": {"reaction_energy_eV": -1.87}, "notes_on_the_results": {"doubts": ["At 400 °C its product mostly falls back.", "One of its bonds parts where no saddle was located, so its saddle is that of another stage.", "Its saddle is very loose, or another motion's."]}}, {"equation": "O–H* + MoO₂Cl₂ → O–MoOCl₂(OH)*", "doubts": ["Some of these results are doubtful; see the notes after them."], "r²SCAN+rVV10": {"reaction_energy_eV": -1.96}, "notes_on_the_results": {"doubts": ["At 400 °C its product mostly falls back.", "Its reaction energy is that of a lower form of the product, to which no way was calculated."]}}], "notes_on_the_results": {"doubts": ["D3's coefficients for Mo switch near these structures, by a step of about 0.09 eV for each such atom, so HSE06-D3(BJ)'s values are less sure."]}}}, "inhibitor_on_the_clean_surfaces": {"Cl-terminated Si": {"cell": "1.18 nm², 80 atoms before the gas, 2×2 k-points and 510 eV", "whole_molecule": {"held_by": "no bond or hydrogen bond, going by distances", "shortest_distances_Å": {"its N to the face's Cl": 3.03}, "binding_energy_eV": {"r²SCAN+rVV10": -0.47, "rev-vdW-DF2": -0.44, "optB88-vdW": -0.63, "HSE06-D3(BJ)": -0.49, "spread": "0.19 eV (40%)"}, "vibrations": "calculated", "desorption": {"log10_rate_constant_per_second": {"r²SCAN+rVV10": ["at once", "at once", "at once"], "rev-vdW-DF2": ["at once", "at once", "at once"], "optB88-vdW": [11.9, 13.0, "at once"], "HSE06-D3(BJ)": ["at once", "at once", "at once"]}}}, "fastest_reaction_by_r²SCAN+rVV10_at_400_C": {"equation": "Cl* + SiMe₃(NMe₂) → NMe₂* + SiMe₃Cl", "doubts": ["Some of these results are doubtful; see the notes after them."], "sort": "a swap of its NMe₂ for the face's Cl", "lengths_at_its_top_Å": {"Cl–Si, parting": 2.92, "Si–N, parting": 2.32, "Si–Cl, forming": 2.33, "N–Si, forming": 1.85}, "barrier_eV": {"r²SCAN+rVV10": 1.86, "rev-vdW-DF2": 1.84, "optB88-vdW": 1.87, "HSE06-D3(BJ)": 1.85, "spread": "0.03 eV (2%)"}, "top_eV": {"r²SCAN+rVV10": 1.4, "rev-vdW-DF2": 1.4, "optB88-vdW": 1.24, "HSE06-D3(BJ)": 1.36, "ωB97M-V": 1.07, "spread": "0.33 eV (24%)"}, "reaction_energy_with_the_by_product_in_the_gas_eV": {"r²SCAN+rVV10": -0.3, "rev-vdW-DF2": -0.27, "optB88-vdW": -0.3, "HSE06-D3(BJ)": -0.28, "ωB97M-V": -0.33, "spread": "0.06 eV (20%)"}, "desorption_barrier_of_the_by_product_eV": {"r²SCAN+rVV10": 0.28, "rev-vdW-DF2": 0.25, "optB88-vdW": 0.38, "HSE06-D3(BJ)": 0.32, "ωB97M-V": 0.32, "spread": "0.13 eV (46%)"}, "vibrations": "calculated", "log10_prefactor_per_second_at_400_C": 8.8, "notes_on_the_results": {"doubts": ["A stretch of its way has no located saddle, and a higher one may lie there."]}}, "log10_rate_of_the_fastest_reaction_per_site_per_second": {"r²SCAN+rVV10": [-17.7, -14.4, -12.2], "rev-vdW-DF2": [-17.7, -14.4, -12.2], "optB88-vdW": [-16.2, -13.2, -11.3], "HSE06-D3(BJ)": [-17.3, -14.1, -12.0], "spread": [1.5, 1.2, 0.9]}}, "HfO₂": {"cell": "1.19 nm², 105 atoms before the gas, 1×1 k-points and 540 eV", "whole_molecule": {"held_by": "1 bond between its N and the face's Hf", "shortest_distances_Å": {"its N to the face's Hf": 2.73}, "its_most_stretched_bond": "Si–N, by 4%", "bader_charge_of_the_bound_molecule_e": 0.02, "binding_energy_eV": {"r²SCAN+rVV10": -1.17, "rev-vdW-DF2": -0.89, "optB88-vdW": -1.18, "HSE06-D3(BJ)": -1.27, "ωB97M-V": -1.31, "spread": "0.42 eV (36%)"}, "vibrations": "calculated", "desorption": {"log10_prefactor_per_second_at_400_C": 19.1, "log10_rate_constant_per_second": {"r²SCAN+rVV10": [9.3, 11.5, 12.9], "rev-vdW-DF2": [12.1, "at once", "at once"], "optB88-vdW": [9.3, 11.5, 12.8], "HSE06-D3(BJ)": [8.4, 10.8, 12.3], "ωB97M-V": [8.0, 10.5, 12.0], "spread": [4.1, null, null]}}}, "fastest_reaction_by_r²SCAN+rVV10_at_400_C": {"equation": "O–H* + SiMe₃(NMe₂) → O–SiMe₃* + HNMe₂", "sort": "exchange of its NMe₂ with the face's O–H", "lengths_at_its_top_Å": {"O–H, parting": 1.67, "H–N, forming": 1.04, "Si–O, forming": 1.85}, "barrier_eV": {"r²SCAN+rVV10": 0.76, "rev-vdW-DF2": 0.59, "optB88-vdW": 0.73, "HSE06-D3(BJ)": 0.84, "ωB97M-V": 0.98, "spread": "0.39 eV (51%)"}, "top_eV": {"r²SCAN+rVV10": -0.41, "rev-vdW-DF2": -0.29, "optB88-vdW": -0.45, "HSE06-D3(BJ)": -0.43, "ωB97M-V": -0.33, "spread": "0.16 eV (39%)"}, "reaction_energy_with_the_by_product_in_the_gas_eV": {"r²SCAN+rVV10": -0.96, "rev-vdW-DF2": -0.85, "optB88-vdW": -0.94, "HSE06-D3(BJ)": -1.02, "ωB97M-V": -0.95, "spread": "0.17 eV (18%)"}, "desorption_barrier_of_the_by_product_eV": {"r²SCAN+rVV10": 0.95, "rev-vdW-DF2": 0.84, "optB88-vdW": 1.01, "HSE06-D3(BJ)": 0.97, "ωB97M-V": 0.93, "spread": "0.17 eV (18%)"}, "vibrations": "calculated", "log10_prefactor_per_second_at_400_C": 11.7}, "log10_rate_of_the_fastest_reaction_per_site_per_second": {"r²SCAN+rVV10": [0.4, -0.3, -0.6], "rev-vdW-DF2": [-0.8, -1.1, -1.4], "optB88-vdW": [0.7, 0.0, -0.4], "HSE06-D3(BJ)": [0.5, -0.1, -0.5], "ωB97M-V": [-0.4, -0.9, -1.1], "spread": [1.5, 1.1, 1.0]}, "other_reactions": [{"equation": "SiMe₃(NMe₂) → SiMe₃* + NMe₂*, with further changes of bonds", "doubts": ["Some of these results are doubtful; see the notes after them."], "r²SCAN+rVV10": {"top_eV": 0.26, "reaction_energy_eV": -1.41}, "notes_on_the_results": {"doubts": ["Bonds other than its own changed too, and the energies include that.", "Its reaction energy is that of a lower form of the product, to which no way was calculated."]}}]}}, "inhibitor_layers": {"Cl-terminated Si": {"no_layer": "No layer was built, since by r²SCAN+rVV10 the whole molecule leaves within a second even at 100 °C, and no reaction that was found would leave a lasting product within an hour at 1 kPa and up to 400 °C."}, "HfO₂": {"height_Å": 3.5, "bonds_to_the_face": {"Si–O": {"for_each_molecule": 1.0, "mean_Å": 1.66}}, "share_of_the_face_hidden_from_above": 0.76, "widest_opening_from_above_Å": 3.5, "widest_opening_with_one_missing_Å": 5.1, "face's_protons_left_in_the_cell": {"O–H": 5}, "energy_of_adding_the_first_eV": {"r²SCAN+rVV10": -1.02, "rev-vdW-DF2": -0.89, "optB88-vdW": -1.01, "HSE06-D3(BJ)": -1.08, "ωB97M-V": -1.03, "spread": "0.19 eV (19%)"}, "loss_by_heat": {"equation": "C₃H₉OSi* + H* → C₃H₁₀OSi", "top_eV": {"r²SCAN+rVV10": 0.8, "rev-vdW-DF2": 0.73, "optB88-vdW": 0.74, "HSE06-D3(BJ)": 0.8, "ωB97M-V": 0.88, "spread": "0.15 eV (19%)"}, "note": "In r²SCAN+rVV10 its top is crossed far faster than this, and the rate is set by the escape of what leaves.", "reaction_energy_with_the_by_product_adsorbed_eV": {"r²SCAN+rVV10": 0.79, "rev-vdW-DF2": 0.72, "optB88-vdW": 0.72, "HSE06-D3(BJ)": 0.78, "ωB97M-V": 0.82, "spread": "0.10 eV (13%)"}, "reaction_energy_with_the_by_product_in_the_gas_eV": {"r²SCAN+rVV10": 2.28, "rev-vdW-DF2": 2.02, "optB88-vdW": 2.25, "HSE06-D3(BJ)": 2.31, "ωB97M-V": 2.36, "spread": "0.34 eV (15%)"}, "vibrations": "calculated", "log10_rate_per_molecule_per_second": {"r²SCAN+rVV10": [-2.8, 1.8, 4.7], "rev-vdW-DF2": [-0.3, 3.8, 6.3], "optB88-vdW": [2.0, 4.9], "HSE06-D3(BJ)": [-3.1, 1.6, 4.5], "ωB97M-V": [-3.6, 1.2, 4.2]}}, "loss_by_H₂": {"equation": "C₃H₉OSi* + H₂ → C₃H₁₀OSi + H*", "top_eV": {"r²SCAN+rVV10": 1.52, "rev-vdW-DF2": 1.53, "optB88-vdW": 1.58, "HSE06-D3(BJ)": 1.52, "ωB97M-V": 1.61, "spread": "0.09 eV (6%)"}, "reaction_energy_with_the_by_product_in_the_gas_eV": {"r²SCAN+rVV10": 2.01, "rev-vdW-DF2": 1.93, "optB88-vdW": 2.15, "HSE06-D3(BJ)": 1.98, "ωB97M-V": 1.98, "spread": "0.22 eV (11%)"}, "vibrations": "calculated", "log10_rate_per_molecule_per_second": {"r²SCAN+rVV10": [-12.2, -8.9, -6.7], "rev-vdW-DF2": [-12.3, -8.9, -6.8], "optB88-vdW": [-12.9, -9.3, -7.1], "HSE06-D3(BJ)": [-12.2, -8.8, -6.7], "ωB97M-V": [-13.1, -9.6, -7.3], "spread": [0.9, 0.8, 0.6]}}}}, "precursor_on_a_full_layer": {"HfO₂": {"note": "These take the layer as given, though r²SCAN+rVV10 doesn't show it to stay at 400 or 550 °C.", "cell": "1.19 nm², with 141 atoms in the slab and its layer, 1×1 k-points and a cutoff of 540 eV", "not_searched": ["The clean face's reaction O–H* + MoO₂Cl₂ → O–MoOCl₂(OH)* wasn't searched here."], "whole_molecule": {"held_by": "bonding of its Mo to the face's O and hydrogen bonding of its O to the face's H", "shortest_distances_Å": {"its O to the face's H": 1.75, "its Mo to the face's O": 2.07}, "height_of_its_Mo_above_the_undisturbed_layer's_highest_heavy_atom_Å": -3.2, "bader_charge_of_the_bound_molecule_e": -0.25, "binding_energy_eV": {"r²SCAN+rVV10": -1.19, "rev-vdW-DF2": -0.83, "optB88-vdW": -1.09, "HSE06-D3(BJ)": -1.43, "spread": "0.60 eV (50%)"}, "vibrations": "estimated", "desorption": {"log10_prefactor_per_second_at_400_C": 17.8, "log10_rate_constant_per_second": {"r²SCAN+rVV10": [6.8, 9.2, 10.8], "rev-vdW-DF2": [10.3, 12.0, 13.0], "optB88-vdW": [7.7, 10.0, 11.4], "HSE06-D3(BJ)": [4.5, 7.5, 9.4], "spread": [5.8, 4.5, 3.6]}}}, "fastest_reaction_by_r²SCAN+rVV10_at_400_C": {"equation": "O–H* + MoO₂Cl₂ → O–MoO₂Cl* + HCl", "doubts": ["Some of these results are doubtful; see the notes after them."], "sort": "exchange of its Cl with the face's O–H", "lengths_at_its_top_Å": {"O–H, parting": 2.22, "H–Cl, forming": 1.3, "Mo–O, forming": 1.89}, "barrier_eV": {"r²SCAN+rVV10": 0.88, "rev-vdW-DF2": 0.82, "optB88-vdW": 0.8, "HSE06-D3(BJ)": 0.85, "spread": "0.08 eV (9%)"}, "top_eV": {"r²SCAN+rVV10": -0.32, "rev-vdW-DF2": -0.01, "optB88-vdW": -0.29, "HSE06-D3(BJ)": -0.58, "spread": "0.57 eV (178%)"}, "reaction_energy_with_the_by_product_in_the_gas_eV": {"r²SCAN+rVV10": -0.33, "rev-vdW-DF2": -0.16, "optB88-vdW": -0.36, "HSE06-D3(BJ)": -0.64, "spread": "0.48 eV (145%)"}, "vibrations": "calculated and from the clean face and estimated", "log10_prefactor_per_second_at_400_C": 13.2, "notes_on_the_results": {"doubts": ["Its saddle wasn't followed down to the reactants and the products.", "In the learned potential its products didn't keep the equation's bonds while they lay together on the surface, so only their energy apart is given.", "Other bonds changed too, or an inhibitor was pushed up, and the energies include that."]}}, "log10_rate_of_the_fastest_reaction_per_site_per_second": {"r²SCAN+rVV10": [2.2, 1.5, 1.2], "rev-vdW-DF2": [-0.8, -0.8, -0.7], "optB88-vdW": [1.9, 1.3, 1.0], "HSE06-D3(BJ)": [4.0, 3.4, 2.7], "spread": [4.8, 4.2, 3.4]}, "other_reactions": [{"equation": "MoO₂Cl₂ → MoO₂Cl* + Cl*", "doubts": ["Some of these results are doubtful; see the notes after them."], "r²SCAN+rVV10": {"top_eV": 0.03}, "notes_on_the_results": {"doubts": ["At 400 °C its product mostly falls back.", "Other bonds changed too, or an inhibitor was pushed up, and the energies include that."]}}, {"equation": "O–[C₃H₉Si]* + MoO₂Cl₂ → O–MoOCl₂(O[C₃H₉Si])*, where the inhibitor's group is in square brackets", "doubts": ["Some of these results are doubtful; see the notes after them."], "r²SCAN+rVV10": {"top_eV": 0.26}, "notes_on_the_results": {"doubts": ["At 400 °C its product mostly falls back.", "Its saddle wasn't followed down to the reactants and the products."]}}]}}, "precursor_on_a_layer_with_one_molecule_missing": {"HfO₂": {"note": "These take the layer as given, though r²SCAN+rVV10 doesn't show it to stay at 400 or 550 °C.", "cell": "1.19 nm², with 129 atoms in the slab and its layer, 1×1 k-points and a cutoff of 540 eV", "doubts": ["Some of these results are doubtful; see the notes after them."], "not_searched": ["The clean face's reaction O–H* + MoO₂Cl₂ → O–MoOCl₂(OH)* wasn't searched here."], "whole_molecule": {"held_by": "bonding of its Mo to the face's O, bonding of its O to the face's Hf and hydrogen bonding of its Cl to the face's H", "shortest_distances_Å": {"its Mo to the face's O": 2.08, "its O to the face's Hf": 2.37}, "height_of_its_Mo_above_the_undisturbed_layer's_highest_heavy_atom_Å": -3.4, "bader_charge_of_the_bound_molecule_e": -0.22, "binding_energy_eV": {"r²SCAN+rVV10": -1.61, "rev-vdW-DF2": -1.21, "optB88-vdW": -1.47, "HSE06-D3(BJ)": -1.74, "spread": "0.53 eV (33%)"}, "vibrations": "estimated", "desorption": {"log10_prefactor_per_second_at_400_C": 18.7, "log10_rate_constant_per_second": {"r²SCAN+rVV10": [3.4, 6.8, 9.0], "rev-vdW-DF2": [7.2, 9.8, 11.4], "optB88-vdW": [4.7, 7.8, 9.8], "HSE06-D3(BJ)": [2.1, 5.8, 8.1], "spread": [5.1, 4.0, 3.3]}}}, "fastest_reaction_by_r²SCAN+rVV10_at_400_C": {"equation": "O–H* + MoO₂Cl₂ → O–MoO₂Cl* + HCl", "sort": "exchange of its Cl with the face's O–H", "lengths_at_its_top_Å": {"O–H, parting": 1.11, "H–Cl, forming": 1.7, "Mo–O, forming": 1.92}, "barrier_eV": {"r²SCAN+rVV10": 0.75, "rev-vdW-DF2": 0.68, "optB88-vdW": 0.69, "HSE06-D3(BJ)": 0.73, "spread": "0.07 eV (9%)"}, "top_eV": {"r²SCAN+rVV10": -0.85, "rev-vdW-DF2": -0.54, "optB88-vdW": -0.78, "HSE06-D3(BJ)": -1.02, "spread": "0.48 eV (56%)"}, "reaction_energy_with_the_by_product_in_the_gas_eV": {"r²SCAN+rVV10": -0.74, "rev-vdW-DF2": -0.57, "optB88-vdW": -0.72, "HSE06-D3(BJ)": -0.94, "spread": "0.37 eV (50%)"}, "desorption_barrier_of_the_by_product_eV": {"r²SCAN+rVV10": 0.41, "rev-vdW-DF2": 0.37, "optB88-vdW": 0.47, "HSE06-D3(BJ)": 0.44, "spread": "0.10 eV (24%)"}, "vibrations": "calculated and from the clean face and estimated", "log10_prefactor_per_second_at_400_C": 13.2}, "log10_rate_of_the_fastest_reaction_per_site_per_second": {"r²SCAN+rVV10": [4.2, 4.1, 3.6], "rev-vdW-DF2": [3.6, 2.5, 1.8], "optB88-vdW": [4.2, 3.9, 3.2], "HSE06-D3(BJ)": [4.2, 4.2, 4.0], "spread": [0.6, 1.7, 2.2]}, "other_reactions": [{"equation": "MoO₂Cl₂ → MoO₂Cl* + Cl*", "doubts": ["Some of these results are doubtful; see the notes after them."], "notes_on_the_results": {"doubts": ["Its top is a constrained structure, and no saddle.", "At 400 °C its product mostly falls back.", "No top was located before its product, and none is given. A constrained structure beyond that product stands in for one in its rates, which would be about the same without it.", "Other bonds changed too, or an inhibitor was pushed up, and the energies include that."]}}, {"equation": "O–[C₃H₉Si]* + MoO₂Cl₂ → O–MoOCl₂(O[C₃H₉Si])*, where the inhibitor's group is in square brackets", "r²SCAN+rVV10": {"top_eV": 0.53, "reaction_energy_eV": -1.46}}], "notes_on_the_results": {"doubts": ["D3's coefficients for Mo switch near these structures, by a step of about 0.12 eV for each such atom, so HSE06-D3(BJ)'s values are less sure."]}}}, "comparison": {"about": "These are calculated steps on ideal slabs, and no forecast of whether or where a film grows, even where the methods agree. A rule that we built on such steps called 22 of 50 published cases of selective deposition rightly (44%), where always saying “no selectivity” gets 25. What follows comes from the same states as the rates above. The precursor's uptake is how often an empty site gains it for at least a second. Where the bound molecule stays that long, every collision is assumed to count, less any that a calculated saddle before that state turns back. Otherwise it's the collisions times the chance of its likeliest reaction that leaves its central atom there. It has a range where a product can fall back or carry that atom off, or where the whole molecule, if it ignored its neighbours, would fill most sites but leaves within a second, as the further step that uses that state up takes a second or no time. Where r²SCAN+rVV10 has a by-product leave within that second, its calculated exit is the further step, and gives no range. By our own criterion the inhibitor stays where a lone molecule takes the layer's form within 100 s at 100 Pa, and then can't return to the gas within a second. A form that loses an H to a metal, or an acidic one to a bare metallic nitride's N or a metal's adsorbed O (whose hop to the metal is assumed), stays instead unless it's over 0.2 eV uphill in free energy, with that H adsorbed or gone as H₂ at 0.1 Pa, and always where we lack the H's energy. The layer is then taken to be complete, unless heat removes one of its molecules, or takes one over the top of a scission on a metal (other than a β hydrogen's), within a second, which may only thin it, and the precursor then has no rate. Nor has it where a form that wouldn't last crosses such a top, or loses one of two fragments other than H, sooner than it returns to the gas. Otherwise, where no form stays the surface is taken to be clean, though a few molecules may still break there, and where only another form does, whose layer wasn't calculated, the precursor has no rate. A layer is full by our own cut-off on what a further molecule gains, and a missing molecule's site is as it was before the inhibitor came. Further bonds, cross-links and reactions of a molecule's leftover ligands are left out, and only a few sorts of loss were searched. A form that has given off a by-product is assumed not to return, though on a hydroxylated oxide it might, by taking a neighbouring OH's proton.", "the_inhibitor's_fate": {"Cl-terminated Si": {"r²SCAN+rVV10": ["reacts too slowly to stay", "reacts too slowly to stay", "reacts too slowly to stay"], "rev-vdW-DF2": ["reacts too slowly to stay", "reacts too slowly to stay", "reacts too slowly to stay"], "optB88-vdW": ["reacts too slowly to stay", "reacts too slowly to stay", "reacts too slowly to stay"], "HSE06-D3(BJ)": ["reacts too slowly to stay", "reacts too slowly to stay", "reacts too slowly to stay"]}, "HfO₂": {"r²SCAN+rVV10": ["stays", "thins or decomposes", "thins or decomposes"], "rev-vdW-DF2": ["stays", "thins or decomposes", "thins or decomposes"], "optB88-vdW": ["stays", "thins or decomposes", "thins or decomposes"], "HSE06-D3(BJ)": ["stays", "thins or decomposes", "thins or decomposes"], "ωB97M-V": ["stays", "thins or decomposes", "thins or decomposes"]}}, "log10_of_the_precursor's_uptake_on_Cl-terminated Si_over_that_on_HfO₂": {"without the inhibitor": {"r²SCAN+rVV10": ["-14.1 to -7.6", "-14.9 to -7.1", "-15.4 to -6.7"], "rev-vdW-DF2": ["-15.3 to -8.4", "-15.9 to -7.6", "-16.1 to -7.0"], "optB88-vdW": ["-13.8 to -7.0", "-14.7 to -6.6", "-15.2 to -6.3"], "HSE06-D3(BJ)": ["-13.7 to -7.4", "-14.6 to -6.9", "-15.2 to -6.6"], "spread": [1.6, 1.3, 0.9]}}, "at_400_C": {"the inhibitor": "By r²SCAN+rVV10, on Cl-terminated Si the inhibitor reacts too slowly to stay, and on HfO₂ it thins or decomposes. On HfO₂ heat removes a better-held molecule of the layer in about 10^-2 s (C₃H₉OSi* + H* → C₃H₁₀OSi, +2.3 eV). What that leaves can differ from the calculated gap.", "without the inhibitor": "By r²SCAN+rVV10, on Cl-terminated Si the precursor is taken up by reacting (MoO₂Cl₂ → MoO₂Cl₂(Cl)*, with what it took from the face in brackets), at under 10^-10 s⁻¹, or at about 10^-3 s⁻¹ if that product, which can fall back, is used up at once. On HfO₂ the precursor is taken up by reacting (O–H* + MoO₂Cl₂ → O–MoO₂Cl* + HCl), at very roughly 10^4 s⁻¹. On HfO₂ the top is approximate, so the rate is rough. Its calculated uptake is at least tenfold faster on HfO₂ by all 4 methods."}}}